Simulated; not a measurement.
{"formula": "YSi2", "space_group": "I4_1/amd", "property": "electron–phonon coupling and superconductivity", "method": {"name": "An attempt at harmonic phonons and their coupling to the electrons by linear response in r²SCAN, without spin–orbit coupling", "program": "dft", "known_error": "In our tests, several metals that have been made had an imaginary phonon in PBEsol, and of the 48 that didn't, three had one in r²SCAN."}, "caution": "The crystal's structure or ground state is in some doubt; see the notes after the results.", "structure": {"origin_choice": 2, "cell": {"a": 3.99, "c": 14.439}, "sites": [["Y", "4a", 0, 0.75, 0.125], ["Si", "8e", 0, 0.25, 0.2925]], "relaxed_in": "r²SCAN", "starting_structure": "a calculated one from the Materials Project"}, "values": {"electron_phonon_coupling_lambda": null, "superconducting_temperature_K": null}, "ground_state": {"method": "r²SCAN", "program": "dft", "energy_above_hull_meV_per_atom": 78, "magnetic_order": "none"}, "notes_on_the_results": {"notes": ["No value is given. In r²SCAN it has an imaginary harmonic phonon, of 0.8i meV at q = (0.2, 0, 1) in the reciprocal axes of the cell that is given, which is small enough to be an error of the meshes or the functional. In that phonon, Si has 78% of the atoms' mean square displacement and Y 22%. That displacement is 52% in the plane of a and b and 48% along c. Of the mean square motion between Si and its nearest neighbours (Si), 2% is along the bonds and the rest across them.", "The remaining notes are on the crystal's structure and ground state.", "Learned potentials relaxed some other structures of this formula and put them higher, and DFT didn't calculate them, so one may still be lower."]}, "run_times": {"this_property": ["r²SCAN single point, 2 runs (6 atoms): 2 s (72 k-points) and 4 s (800 k-points) on 4 vCPUs (AMD EPYC).", "r²SCAN relaxation (6 atoms, 400 k-points, 2 steps): 6 s on 4 vCPUs (AMD EPYC).", "r²SCAN DFPT electron–phonon coupling with its ground state, Boltzmann resistivity and Eliashberg equations, stopped early after an imaginary phonon, 2 runs (6 atoms): 10 min (243 k-points, 9-point q-mesh) and 14 min (200 k-points, 25-point q-mesh) on 16 vCPUs (AMD EPYC).", "Together these used 6.4 vCPU-hours."]}}